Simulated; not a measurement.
{"formula": "CsFeInH6", "space_group": "P312", "property": "Mössbauer parameters", "of": {"nucleus": "57Fe"}, "method": {"name": "r²SCAN", "program": "dft", "known_error": "In our tests its isomer shifts missed 37 measured ones by 0.07 mm/s on average, and its splittings were typically a quarter off, but far more in FeSi, FeP and FeSe and where d orbitals are nearly degenerate."}, "notes": ["The parameters are for atoms at rest. Velocities are for the γ ray of 14.41 keV. The splitting has the sign of eQVzz, for the excited level's tabulated quadrupole moment Q of +160 mb (Stone, IAEA, INDC(NDS)-0833, 2021).", "The isomer shift is against α-iron, at room temperature, from the density at the nucleus by a straight line that is fitted to the measured shifts of 37 sites.", "Spin–orbit coupling is left out, which can move the gradients at and beside In. In our tests it moved some heavy elements' by next to nothing, and Bi's in Bi₂Se₃ by over half.", "The remaining notes are on the crystal's structure and ground state.", "The gap in r²SCAN is typically 20 to 30% too narrow, by our tests.", "r²SCAN puts the magnetic metals Cr, Fe and Co too low in energy beside many of their compounds, so this crystal's energy above the hull may be too high."], "structure": {"cell": {"a": 4.571, "c": 6.612}, "sites": [["Cs", "1a", 0, 0, 0], ["Fe", "1d", "1/3", "2/3", 0.5], ["In", "1f", "2/3", "1/3", 0.5], ["H", "6l", 0.0875, 0.3872, 0.3482]], "relaxed_in": "r²SCAN", "starting_structure": "a calculated one from the Alexandria database"}, "values": {"sites": {"Fe": {"isomer_shift_mm_per_s": 0.06, "quadrupole_splitting_mm_per_s": 0.08, "Vzz_1e21_V_per_m2": 0.48, "asymmetry": 0, "Vzz_axis": "along c"}}}, "ground_state": {"method": "r²SCAN", "program": "dft", "energy_above_hull_meV_per_atom": 45, "magnetic_order": "none"}, "notes_on_the_results": {"notes": ["By Löwdin's projections, Fe's d orbitals hold 7.14 electrons, and dxy + dx²−y² − (dxz + dyz)/2 − dz² is +0.07, with z along the axis of Vzz. These counts move charge from anions to cations, so they compare only between sites with like neighbours, and to about 0.03 electron. A positive imbalance makes Vzz more positive, but uneven p orbitals, which aren't counted, often outweigh it."]}, "run_times": {"this_property": ["r²SCAN single point with electric field gradients (9 atoms, 384 k-points): 16 s on 4 vCPUs (Intel Xeon).", "r²SCAN single point (9 atoms, 384 k-points): 17 s on 4 vCPUs (Intel Xeon).", "Together these used 2.2 vCPU-minutes."]}}